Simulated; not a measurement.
{"material": "amorphous Si₆₈B₂₀Zr₁₂ oxide", "family": "silicate glasses and oxynitrides", "design": {"base": "Si", "second": "B", "second_percent": 20, "third": "Zr", "third_percent": 12, "fourth": null, "fourth_percent": 0, "nitrogen": 0}, "nominal_atomic_percent": {"B": 6.9, "O": 65.52, "Si": 23.45, "Zr": 4.14}, "method": "One cell of this glass, which learned potentials quenched from the melt and DFT then relaxed. One cell's values scatter about the glass's. Springs kept the hot anions from pairing. So fast a quench leaves more disorder than a real glass has, and the composition may really crystallise or unmix. VASP then calculated the cells in r²SCAN+rVV10 at one k-point, without spin. A cell counts as relaxed if no force is over 0.15 eV/Å. A learned potential proposes how the ions follow a strain or a field, and directions in which it slides are pinned. That can leave one cell's modulus a fifth too high. The moduli are Voigt's averages, an upper bound. Neighbours are counted within 1.32 times the cation's usual distance to its three nearest anions, and their means are over the cations. The mean bond length averages each kind of bond's median. The formation energy is from the elements' crystals and molecules, whose runs had their own cutoff and k-meshes, with no correction. The electrons' responses are plain r²SCAN's. The spectrum is of independent electrons on a finer mesh, with the empty bands raised by HSE06's shift. Tauc's line is fitted where α is 30,000 to 100,000 per cm, and no gap is given where it ends well below the cells' lowest transitions. The index is at 633 nm, from ε∞ in a finite field, with that spectrum's dispersion.", "check_against_measurements": {"summary": "Against measurements on dense films and bulk glasses of oxides and oxynitrides, this method's mean error, and its root-mean-square error in a change, were: density 1% low and 5% (45 cases); Young's modulus 18% low and 21% (29 cases); index 1% high and 3% (34 cases); dielectric constant κ 3% low and 37% (76 cases); Tauc gap 13% low and 23% (31 cases, and 1 with no value). Over amorphous materials of all sorts, they were 1% high and 2% for 50 bond lengths, and 1% high and 13% for 53 coordination numbers. No formation energy or thermal conductivity was compared.", "properties": {"density": {"bar": "met", "least_change_taken_as_resolved": "12%"}, "Young's modulus": {"bar": "missed, with an error in a change of 21% (23% among films), against a bar of 11% and 64% for predicting no change", "least_change_taken_as_resolved": "26%"}, "refractive index": {"bar": "missed, with an error in a change of 4.1% among films, against a bar of 3.5% and 19% for predicting no change", "least_change_taken_as_resolved": "7%"}, "dielectric constant κ": {"bar": "missed, with an error in a change of 37% (45% among films), against a bar of 15% and 90% for predicting no change", "least_change_taken_as_resolved": "57%"}, "Tauc gap": {"bar": "missed, with an error in a change of 23%, against a bar of 9% and 39% for predicting no change", "least_change_taken_as_resolved": "26%"}, "mean bond length": {"bar": "missed, with an error in a change of 2.7% among films, against a bar of 2% and 22% for predicting no change", "least_change_taken_as_resolved": "4%"}, "mean coordination number": {"bar": "missed, with an error in a change of 13% (15% among films), against a bar of 10% and 69% for predicting no change", "least_change_taken_as_resolved": "17%"}}}, "atoms_in_the_cell": {"B": 6, "O": 63, "Si": 23, "Zr": 4}, "density_g_per_cm3": 2.368, "youngs_modulus_gpa": 52.65, "mean_coordination": 4.03, "mean_bond_length_angstrom": 1.661, "formation_energy_ev_per_atom": -2.958, "static_dielectric_constant": 4.449, "refractive_index": 1.505, "tauc_gap_ev": 6.176, "bulk_modulus_gpa": 29.958, "shear_modulus_gpa": 21.809, "electronic_dielectric_constant": 2.234, "hse06_gap_between_levels_at_gamma_ev": 5.911, "failures": [], "structure_from_the_learned_potential": {"cubic_cell_side_angstrom": 11.361, "positions_angstrom": {"B": [[8.302, 1.202, 4.37], [0.717, 7.144, 9.612], [3.0, 6.356, 10.365], [8.212, 4.003, 8.201], [9.684, 2.831, 1.047], [4.51, 8.207, 4.97]], "O": [[11.04, 6.501, 9.022], [2.285, 3.147, 5.58], [0.692, 10.848, 8.467], [5.549, 4.074, 8.393], [1.382, 3.575, 3.057], [4.172, 4.727, 4.537], [6.095, 6.615, 8.688], [0.394, 1.678, 4.688], [8.972, 2.247, 4.877], [9.534, 9.659, 2.76], [4.813, 5.453, 2.087], [8.156, 7.249, 10.228], [10.992, 2.403, 0.991], [1.85, 8.966, 7.133], [2.957, 1.71, 1.252], [0.857, 8.497, 9.51], [3.749, 6.784, 0.071], [10.261, 5.142, 11.356], [3.624, 5.728, 9.286], [3.835, 2.26, 3.725], [3.332, 8.922, 5.01], [7.607, 0.424, 9.84], [4.154, 10.399, 7.002], [2.046, 11.208, 5.748], [8.372, 7.556, 7.491], [0.094, 1.88, 7.835], [4.775, 0.215, 2.65], [11.306, 10.458, 4.448], [9.327, 8.787, 5.26], [8.808, 11.323, 0.817], [6.294, 7.175, 0.804], [0.868, 3.838, 9.738], [1.667, 6.509, 10.349], [1.863, 4.546, 0.827], [4.873, 2.781, 6.13], [10.629, 4.254, 7.391], [4.636, 7.209, 4.056], [7.132, 1.328, 3.65], [11.235, 5.694, 2.337], [8.769, 2.34, 0.152], [5.908, 1.485, 8.161], [8.305, 5.267, 8.778], [8.181, 8.907, 0.695], [6.673, 10.412, 7.568], [10.572, 8.969, 7.488], [6.989, 10.305, 2.577], [8.993, 3.125, 8.925], [3.403, 2.662, 8.251], [5.844, 10.929, 5.005], [5.608, 5.06, 10.842], [1.502, 5.243, 7.029], [8.781, 11.285, 4.643], [10.57, 6.662, 6.147], [1.404, 1.377, 10.082], [10.208, 0.664, 9.967], [11.339, 4.353, 5.039], [5.555, 8.528, 5.815], [2.413, 6.022, 3.042], [9.311, 3.835, 1.932], [7.891, 3.707, 6.947], [8.472, 0.878, 7.405], [2.102, 0.279, 3.21], [8.724, 6.466, 1.505]], "Si": [[2.827, 9.881, 6.238], [3.416, 1.107, 2.662], [3.991, 5.877, 3.42], [8.842, 0.849, 10.823], [9.693, 7.962, 6.608], [0.632, 9.304, 8.144], [3.851, 3.225, 4.986], [7.175, 0.464, 8.261], [5.626, 10.082, 6.371], [5.115, 6.101, 0.642], [1.11, 0.205, 4.484], [6.165, 0.015, 3.473], [4.946, 2.705, 7.75], [8.357, 10.086, 1.736], [9.74, 10.041, 4.31], [1.372, 5.044, 2.265], [7.707, 6.792, 8.75], [0.018, 5.3, 6.388], [7.856, 7.379, 0.464], [0.976, 3.186, 4.55], [0.224, 0.846, 9.141], [9.865, 5.316, 1.534], [5.217, 5.364, 9.282]], "Zr": [[1.457, 2.631, 0.296], [9.483, 2.428, 6.782], [10.389, 4.674, 9.522], [1.609, 3.409, 7.952]]}}, "structure_relaxed_by_dft": {"cubic_cell_side_angstrom": 11.348, "positions_angstrom": {"B": [[8.297, 1.214, 4.339], [0.685, 7.129, 9.599], [2.984, 6.327, 10.345], [8.196, 3.985, 8.176], [9.678, 2.841, 1.062], [4.523, 8.19, 4.971]], "O": [[10.989, 6.476, 9.017], [2.271, 3.14, 5.6], [0.678, 10.844, 8.438], [5.567, 4.064, 8.379], [1.386, 3.591, 3.078], [4.14, 4.713, 4.542], [6.08, 6.612, 8.695], [0.397, 1.661, 4.681], [8.993, 2.256, 4.828], [9.529, 9.643, 2.74], [4.804, 5.43, 2.091], [8.152, 7.209, 10.229], [10.989, 2.409, 1.0], [1.859, 8.948, 7.141], [2.954, 1.719, 1.254], [0.813, 8.487, 9.501], [3.732, 6.749, 0.07], [10.248, 5.138, 0.022], [3.613, 5.685, 9.27], [3.801, 2.234, 3.741], [3.342, 8.907, 5.014], [7.621, 0.428, 9.816], [4.166, 10.383, 7.004], [2.051, 11.188, 5.745], [8.353, 7.559, 7.493], [0.114, 1.902, 7.818], [4.763, 0.204, 2.648], [11.288, 10.429, 4.456], [9.282, 8.78, 5.244], [8.822, 11.326, 0.811], [6.273, 7.165, 0.797], [0.866, 3.838, 9.738], [1.655, 6.497, 10.307], [1.856, 4.557, 0.829], [4.869, 2.763, 6.123], [10.626, 4.261, 7.411], [4.647, 7.191, 4.058], [7.114, 1.34, 3.634], [11.222, 5.699, 2.36], [8.764, 2.362, 0.151], [5.923, 1.482, 8.141], [8.287, 5.252, 8.748], [8.156, 8.911, 0.672], [6.693, 10.397, 7.553], [10.56, 8.965, 7.45], [6.99, 10.303, 2.564], [8.971, 3.105, 8.905], [3.41, 2.664, 8.253], [5.843, 10.918, 4.996], [5.596, 5.031, 10.836], [1.5, 5.268, 7.017], [8.767, 11.278, 4.609], [10.525, 6.652, 6.127], [1.42, 1.377, 10.064], [10.21, 0.693, 9.949], [11.297, 4.316, 5.068], [5.572, 8.515, 5.816], [2.414, 6.035, 3.044], [9.306, 3.837, 1.959], [7.897, 3.698, 6.908], [8.484, 0.89, 7.363], [2.088, 0.258, 3.197], [8.707, 6.474, 1.523]], "Si": [[2.834, 9.862, 6.242], [3.403, 1.09, 2.659], [3.991, 5.868, 3.426], [8.843, 0.87, 10.806], [9.66, 7.961, 6.591], [0.625, 9.296, 8.132], [3.835, 3.21, 4.991], [7.195, 0.465, 8.236], [5.637, 10.069, 6.365], [5.102, 6.079, 0.647], [1.109, 0.186, 4.481], [6.158, 0.018, 3.462], [4.954, 2.696, 7.743], [8.355, 10.084, 1.717], [9.719, 10.024, 4.295], [1.374, 5.052, 2.274], [7.697, 6.777, 8.746], [0.006, 5.307, 6.393], [7.838, 7.376, 0.472], [0.966, 3.173, 4.559], [0.236, 0.86, 9.117], [9.849, 5.323, 1.561], [5.214, 5.346, 9.275]], "Zr": [[1.463, 2.638, 0.288], [9.493, 2.439, 6.735], [10.358, 4.644, 9.539], [1.624, 3.437, 7.946]]}}, "run_times": ["melt and quench on the learned potential PET-MAD-S 1.6 (with VASP's single points, to correct its pressure), 6 runs (96 to 101 atoms): 5,533 to 7,854 s each on 4 vCPUs (AMD EPYC).", "r²SCAN+rVV10 relaxation in VASP, 6 runs (96 to 101 atoms): 275 to 1,047 s each on 16 vCPUs (AMD EPYC, Intel Xeon).", "r²SCAN response to a field in VASP, 4 runs (96 to 101 atoms): 744 to 2,463 s each on 16 vCPUs (AMD EPYC, Intel Xeon).", "r²SCAN response to a field in VASP (again, by damped steps, as the Born charges had missed their sum rule), 3 runs (96 to 101 atoms): 1,259 to 2,953 s each on 16 vCPUs (AMD EPYC).", "r²SCAN+rVV10 force constants in VASP, 4 runs (96 to 101 atoms): 366 to 901 s each on 16 vCPUs (AMD EPYC, Intel Xeon).", "r²SCAN+rVV10 elastic constants in VASP, 6 runs (96 to 101 atoms): 624 to 1,727 s each on 16 vCPUs (AMD EPYC, Intel Xeon).", "HSE06 levels in VASP, 4 runs (96 to 101 atoms): 109 to 240 s each on 16 vCPUs (AMD EPYC, Intel Xeon).", "r²SCAN optical spectrum in VASP, 4 runs (96 to 101 atoms): 555 to 709 s each on 16 vCPUs (AMD EPYC, Intel Xeon)."]}